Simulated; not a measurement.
{"formula": "Cu2FeSiSe4", "space_group": "I-42m", "property": "effective masses", "method": {"name": "r²SCAN without spin–orbit coupling or phonons, as the bare bands' conductivity masses, averaged over each edge's carriers at 300 K", "program": "The DFT code and BoltzTraP2 26.3.1", "known_error": "We have no test on magnets or on bands as narrow as its electrons', whose masses depend strongly on the functional, and whose real carriers often hop as small polarons."}, "notes": ["A carrier's mass is the harmonic mean over directions.", "The distance to the next band is the least at one k-point, among the states within 0.1 eV of the edge.", "The masses are averaged over magnetic domains.", "The moments are held in their order, which a real crystal may have lost at 300 K. Another order, even of nearly the same energy, can halve or double a heavy mass.", "The remaining notes are on the crystal's structure and ground state.", "r²SCAN can choose the wrong magnetic order, or give one to a crystal that really has none."], "caution": "Some of these results are doubtful; see the notes after them.", "values": {"electron_mass_mₑ": 4.1, "electron_masses_by_direction_mₑ": {"in the ab plane": 5.3, "along c": 2.8}, "electron_density_of_states_mass_mₑ": 3.8, "effective_density_of_conduction_states_at_300_K_per_cm3": 1.9e+20, "distance_to_the_next_conduction_band_of_its_spin_eV": 0.25, "hole_mass_mₑ": 1.7, "hole_masses_by_direction_mₑ": {"in the ab plane": 1.8, "along c": 1.6}, "hole_density_of_states_mass_mₑ": 2.5, "effective_density_of_valence_states_at_300_K_per_cm3": 1e+20, "distance_to_the_next_valence_band_of_its_spin_eV": 0.0}, "structure": {"cell": {"a": 5.562, "c": 10.89}, "sites": [["Cu", "4d", 0, 0.5, 0.25], ["Fe", "2a", 0, 0, 0], ["Si", "2b", 0, 0, 0.5], ["Se", "8i", 0.2384, 0.2384, 0.3758]], "relaxed_in": "r²SCAN", "starting_structure": "a calculated one from the Materials Project"}, "ground_state": {"method": "r²SCAN", "program": "dft", "energy_above_hull_meV_per_atom": 19, "magnetic_order": "antiferromagnetic"}, "notes_on_the_results": {"notes": ["The gap of these bands, 0.76 eV, is well under HSE06's, 2.06, but HSE06 can overstate the gaps of such compounds, so either may be the nearer.", "The magnetic cell is twice as large as the crystal's primitive cell. That folds the bands, so the next band can be the same one, brought from another wavevector.", "The remaining notes are on the crystal's structure and ground state.", "Without a U, the gap in r²SCAN of a compound with moments on an open d shell can be several times too narrow."]}, "run_times": {"this_property": ["r²SCAN single point with band energies, 5 runs (16 atoms, 128 k-points, spin-polarised): from 2.5 min (bands at 57 k-points) to 4.9 min (bands at 320 k-points) on 16 vCPUs, summing to 20 min.", "BoltzTraP2, band interpolation and Boltzmann transport (16 atoms, 12 bands, 551 irreducible k-points): 11 s on 4 vCPUs (AMD EPYC).", "Together these used 5.4 vCPU-hours."]}}